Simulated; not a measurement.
{"formula": "CdGa2S4", "space_group": "I-4", "property": "the gap's shift by zero-point motion and by warming, and its slope", "method": {"name": "the gap with temperature, starting from the crystal as relaxed in r²SCAN", "program": "VASP 6.6.1; our DFT code; the learned potential PET-OMAD; the learned potential PET-MAD", "settings": {"functional": "r2SCAN"}, "run_in": "r²SCAN", "by_quantity": ["band gap: r²SCAN's gap plus its shift to 300 K, by r²SCAN's harmonic phonons, and in part a learned potential's expansion of a structure that it relaxed and DFT didn't", "slope of the gap with temperature, zero-point shift of the gap: r²SCAN's harmonic phonons, and in part a learned potential's expansion of a structure that it relaxed and DFT didn't"], "in_general": "Second-order perturbation theory (Allen, Heine and Cardona, non-adiabatic) shifts the ground state's band edges by PBEsol's or r²SCAN's harmonic phonons, corrected for long polar waves. Thermal expansion comes from a learned potential, which relaxes the crystal itself, and its effect from the ground state's method. Anharmonicity, spin–orbit coupling and excitons are omitted. PBE's zero-point shifts mostly lie within 25% of measured ones (Miglio and others, 2020), and slopes are usually too gentle. A run that names no functional takes r²SCAN where the tool allows that for the crystal, and otherwise PBEsol. In our tests on 15 crystals, r²SCAN's zero-point shifts were 40% over measured ones at the median. PBEsol's shifts are ABINIT's or Quantum ESPRESSO 7.5's, with our own pseudopotentials. r²SCAN's are VASP's, from displaced supercells. Our scripts join the sums and work out α, the expansion, supercells' force constants and, outside ABINIT, the longest waves."}, "caution": "Some of these results are doubtful; see the notes after them.", "values": {"zero-point_shift_of_the_gap_with_r²SCAN's_phonons_in_meV": -162, "shift_of_the_gap_at_300_K_from_the_static_crystal's_with_r²SCAN's_phonons_in_meV": -328, "change_of_the_gap_with_temperature_near_300_K_with_r²SCAN's_phonons_in_meV/K": -0.799, "change_of_the_gap_with_temperature_near_300_K_at_a_fixed_lattice_with_r²SCAN's_phonons_in_meV/K": -0.708, "zero-point_shift_of_the_gap_at_a_fixed_lattice_with_r²SCAN's_phonons_in_meV": -142, "shift_of_the_gap_at_300_K_at_a_fixed_lattice_with_r²SCAN's_phonons_in_meV": -292, "band_gap_at_300_K_with_r²SCAN's_phonons_in_eV": 2.4, "Fröhlich_coupling_α_of_the_more_strongly_coupled_carrier_with_r²SCAN's_phonons": 1.8}, "structure": {"cell": {"a": 5.6, "c": 10.198}, "sites": [["Cd", "2a", 0, 0, 0], ["Ga", "2b", 0, 0, 0.5], ["Ga", "2c", 0, 0.5, 0.25], ["S", "8g", 0.2332, 0.2271, 0.6354]], "relaxed_in": "r²SCAN", "starting_structure": "a measured one from the Crystallography Open Database"}, "notes_on_the_results": {"notes": ["The gap with temperature, by the non-adiabatic theory of Allen, Heine and Cardona in VASP, with r²SCAN's electrons and harmonic phonons in the ground state's own cell. Between the ground state's band edges this calculation has a gap of 2.72 eV.", "At a fixed lattice, zero-point motion moves the valence edge (at Γ) by +84 meV and the conduction edge (at Γ) by −58, and so the gap by −142. At 300 K these are +162, −130 and −292 meV.", "For comparison, the long-range field of polar phonons alone would bind a hole by 65 meV (α = 1.8, with ⟨√m⟩² = 1.6 electron masses), and an electron by 25 meV (α = 0.71, with ⟨√m⟩² = 0.24 electron masses). That is Fröhlich's αħω, with ε∞ = 5.4, ε₀ = 8.7 and a mean polar phonon of 36 meV. The Born charges and ε∞ are by perturbation theory in our DFT code, with r²SCAN.", "The phonons' mean energy is 27 meV. The atoms' root mean square displacements along one axis at 0 and 300 K are, in pm: S 5.3 and 10.6; Ga 4.4 and 10.2; Cd 4.5 and 12.2.", "The thermal expansion is by the quasi-harmonic approximation to first order, in the learned potential PET-OMAD, on a structure that the potential relaxed and DFT didn't. Put on the ground state's own cell, it changes the volume by +0.53% at 0 K and +1.06% at 300 K, by which temperature it has changed a by +0.16% and c by +0.74%. In r²SCAN that moves the gap by −20 and −36 meV, with a slope of −0.092 meV/K near 300 K. A second learned potential, PET-MAD, gives its own expansion, likewise of a structure that it relaxed, by which the gap in r²SCAN moves by −20 and −35 meV, with a slope of −0.086 meV/K. Such potentials' expansions are typically 10 to 20% off measurement, and they often err on which axis expands more.", "In all, the gap lies −162 meV from the static crystal's at 0 K, and −328 meV at 300 K. Near 300 K it changes by −0.799 meV/K: −0.708 by vibrations and −0.092 by expansion. With r²SCAN's static gap of 2.73 eV, that leaves 2.40 eV at 300 K.", "The phonons were calculated in one supercell, of 56 atoms and with one wave vector for its electrons, and interpolated to a mesh of 18×18×18, with a correction for longer polar waves. Halving that mesh moves the shifts at 0 and 300 K by 11 and 2 meV, and the slope by 0.06 meV/K. The sum's broadening, of 20 meV, makes the polar phonons' part of the slope a tenth or two too steep. The interpolation has the atoms' dipoles but not their quadrupoles, which overstates the piezoelectric coupling to sound, and can steepen the gap's fall by a few hundredths of a meV/K."], "on_the_method": {"caveats": ["A second learned potential, PET-MAD, gives its own expansion, likewise of a structure that it relaxed, by which the gap in r²SCAN moves by −20 and −35 meV, with a slope of −0.086 meV/K. Such potentials' expansions are typically 10 to 20% off measurement, and they often err on which axis expands more."]}}, "run_times": {"this_calculation": ["Our DFT code, r²SCAN single point, 8 runs (7 atoms): from 7 s (5×5×5 k-mesh) to 16 s (245 k-points) on 4 vCPUs (AMD EPYC), summing to 1.7 min.", "Our DFT code, r²SCAN DFPT permittivity and Born charges with their ground state (7 atoms, 5×5×5 k-mesh, 5×5×5 k-mesh for the density and further k-points of its own for the field's response): 14 s on 16 vCPUs (AMD EPYC).", "The learned potential PET-OMAD, relaxation, and quasi-harmonic phonons in supercells (7-atom unit cell): 66 s on 4 vCPUs (Intel Xeon).", "Our DFT code, r²SCAN single point with band energies, 10 runs (7 atoms, 4×4×4 k-mesh): from 7 s (bands at 10 k-points) to 19 s (bands at 44 k-points) on 4 vCPUs (AMD EPYC), summing to 2.2 min.", "The learned potential PET-MAD, relaxation, and quasi-harmonic phonons in supercells (7-atom unit cell): 1.7 min on 4 vCPUs (Intel Xeon)."]}}